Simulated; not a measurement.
{"subject": "A step of wet etching: the Ge–O bond of Ge(GeH₃)₃–OGeH₃, attacked in water by HF₂⁻, with 3 further water molecules", "context": "The cluster is a free molecule that stands for one site of germanium's native oxide, with no lattice to hold it. The etchant is met in buffered and dilute HF. Clusters and etchants are crossed systematically, so this needn't be a workable etch, and one step's rate isn't a film's etch rate.", "cluster_smiles": "[GeH3][Ge:1]([GeH3])([GeH3])[O:2][GeH3]", "etchant_smiles": "[F-:3].F", "numbered_atoms": "1 is the centre, 2 leaves it, and 3 or an atom like it attacks. Protons on N, O, S and halogens are free to move, so the names are of the starting forms.", "total_charge": -1, "method": {"search": "A learned potential (OrbMol-v2), with a correction for the solvent that we fitted to DFT, searched at random for the complexes, intermediates and saddles, with protons passing directly or by way of the other molecules. It kept only paths on which the named etchant breaks the named bond, though a water may bind the centre too, and which leave the cluster's other bonds whole. So an attack by another of the molecules, on another bond or on a capping group may be faster. Most of that search ran on a quicker network that we taught to copy the potential, which then refined the lowest. All structures are closed shells, so no path by way of radicals, or of the solid's own electrons and holes, was searched.", "structures_and_vibrations": "B3LYP-D4 in PySCF, in a C-PCM continuum of water with SMD's radii (but at least 2 Å for metals), then converged the lowest candidates, followed each saddle downhill to both its ends by relaxations in short steps, and gave the vibrations, by differences of its forces. Its basis is def2-SVP on H to F, and def2-TZVP on heavier atoms without the main groups' f functions, with diffuse functions on N, chalcogens and halogens. Every structure, vibration and energy here is from DFT or beyond. ", "energies": "Final energies are single points by PySCF, in the def2-TZVPD basis with density fitting, in SMD's continuum of water at 25 °C, with SMD18's radii for Br and I and at least 2 Å for each metal. Elements past Kr have def2's scalar-relativistic core potentials, and there is no other relativity, no spin–orbit coupling and no counterpoise correction. The second continuum is C-PCM, with 1.2 times the van der Waals radii (1.32 Å for H, and at least 2.4 Å for metals) and no surface tensions. The values in a vacuum are on the same structures. There most ions with two or more negative charges don't bind their last electrons, which only the basis holds in.", "charges_and_bond_orders": "Charges, Wiberg's bond orders (both in intrinsic atomic orbitals) and frontier levels are ωB97M-V's in SMD. Atoms are numbered by their lines in that point's own structure, and angles are in degrees.", "free_energies": "A free energy adds to each method's energy the zero-point and thermal terms of a rigid rotor and harmonic oscillator, with Grimme's free-rotor entropy for soft modes, at 1 mol/L. Each state is the lowest arrangement that was found for it, with no symmetry number or entropy of conformers, so values are for one bond. Changes of conformer and of hydrogen bonds, the moves of protons away from an intermediate's centre or within the reactants' and products' complexes, and a metal's uptake of water are all taken to be fast.", "barriers_and_rates": "The barrier is the largest rise in free energy along the path, from the separate reactants, their complex, or any intermediate that is reached before that rise's top. B3LYP-D4, with estimated thermal terms, judges which minima off the path are so reached. But where such a minimum seemed deep enough to raise the barrier, and its way in lay within about 30 kJ/mol of that top, ωB97M-V at 25 °C settles it for all methods. Every method's barrier is along the path that is lowest by ωB97M-V, which needn't be its own lowest. Rates are Eyring's, with no tunnelling or recrossing. The continuum is that of pure water at 25 °C at every temperature, which is a rough stand-in for a hot or concentrated bath, and its own entropy is counted in the energy. Bringing molecules together costs a gas's entropy here, so a barrier from the separate reactants probably grows too fast with temperature, by roughly 15 kJ/mol in 100 K, and these rates give no reliable activation energy."}, "known_errors": "These calculations missed their check against measurements, in every method. On 31 measured rates of molecules in water, ωB97M-V's barriers are 13 kJ/mol (17%) off on average, which is over a hundredfold in rate. It orders 49 of 53 clearly different pairs of molecules' rates rightly, but its differences are about as far off as the measured ones are large. Against 19 etch rates of Si, Ge and their compounds, each taken as one site's barrier, it's 27 kJ/mol (30%) off, and orders only 16 of 21 clear pairs rightly, so it doesn't predict selectivities. Its 22 activation energies are 30 kJ/mol (51%) too low on average. No molecule tested an oxidation, fluoride's attack on Si, or any bond of Si or Ge but Si–O, and nothing tested HfO₂, ZrO₂, a low-k film or any III–V compound but AlN. In our own tests, three new searches in place of the one, with an earlier and less thorough way of following them up, moved 102 barriers by 4 kJ/mol (6%) on average, 13 of them by over 10, and by at most 26. Converging and vibrating the structures again in a triple-zeta basis on every atom moved 21 smaller cases' barriers by 1.2 kJ/mol (1.4%) on average, and by at most 4. The forces leave out the grid's response. Adding it, on a finer grid, moved 34 structures' free energies by 0.3 kJ/mol on average (0.4% of a typical barrier), and by at most 3.", "separate_reactants": {"about": "The zero of every level is the cluster alone at 1 mol/L, and the etchant together with its waters at 1 mol/L, each in the continuum. The etchant's waters are arranged as in a further search, for forms with fewer hydrogen bonds, whose softer vibrations lower the free energy. ", "cluster": {"centre": "Ge3", "centre's_charge": 0.45, "centre's_neighbours": [{"atoms": "Ge3–O2", "group": "O(Ge), which leaves", "length_ang": 1.835, "bond_order": 0.74, "charge": -0.94, "hydrogen_bonds_accepted": 0}, {"atoms": "Ge3–Ge4", "group": "GeH₃", "length_ang": 2.442, "bond_order": 0.96, "charge": 0.28, "angle_from_the_leaving_atom": 103}, {"atoms": "Ge3–Ge5", "group": "GeH₃", "length_ang": 2.449, "bond_order": 0.95, "charge": 0.25, "angle_from_the_leaving_atom": 108}, {"atoms": "Ge3–Ge6", "group": "GeH₃", "length_ang": 2.45, "bond_order": 0.95, "charge": 0.25, "angle_from_the_leaving_atom": 108}], "highest_filled_eV": -8.904, "lowest_empty_eV": 1.01}, "etchant_with_its_waters": {"molecules": "HF₂⁻ + 3 H₂O", "highest_filled_eV": -11.33, "imaginary_modes_counted_as_real_per_cm": ["52i"]}}, "mechanism": "associative: the centre takes a new group, and the bond breaks afterwards", "lowest_path_found": [{"point": "the reactants' complex", "molecules": "Ge₅H₁₂O + HF₂⁻ + 3 H₂O", "free_energy_at_25_C_kJ_per_mol": {"ωB97M-V": 32.7, "PBE0-D3(BJ)": 30.5, "r²SCAN-D4": 26.6, "LC-ωPBE-D3(BJ)": 34.4, "ωB97M-V in C-PCM": 36.6}, "energy_without_thermal_terms_by_ωB97M-V_kJ_per_mol": -42.8, "centre": "Ge2", "centre's_charge": 0.43, "centre's_neighbours": [{"atoms": "Ge2–O5", "group": "O(Ge), which leaves", "length_ang": 1.851, "bond_order": 0.7, "charge": -0.88, "hydrogen_bonds_accepted": 2}, {"atoms": "Ge2–Ge1", "group": "GeH₃", "length_ang": 2.441, "bond_order": 0.96, "charge": 0.28, "angle_from_the_leaving_atom": 105}, {"atoms": "Ge2–Ge3", "group": "GeH₃", "length_ang": 2.446, "bond_order": 0.95, "charge": 0.26, "angle_from_the_leaving_atom": 107}, {"atoms": "Ge2–Ge4", "group": "GeH₃", "length_ang": 2.448, "bond_order": 0.95, "charge": 0.26, "angle_from_the_leaving_atom": 106}]}, {"point": "held point 1", "what": "No lower saddle was found for this part, in which Ge2–F7 forms. In its place this is the structure relaxed with Ge2–F7 held apart, from which DFT falls to the bonded side when it's let go.", "force_left_on_that_bond_eV_per_ang": 0.11, "free_energy_at_25_C_kJ_per_mol": {"ωB97M-V": 63.8, "PBE0-D3(BJ)": 68.3, "r²SCAN-D4": 66.2, "LC-ωPBE-D3(BJ)": 63.8, "ωB97M-V in C-PCM": 81.8}, "energy_without_thermal_terms_by_ωB97M-V_kJ_per_mol": -8.0, "centre": "Ge2", "centre's_charge": 0.4, "centre's_neighbours": [{"atoms": "Ge2–O5", "group": "O(Ge), which leaves", "length_ang": 1.888, "bond_order": 0.65, "charge": -0.85, "hydrogen_bonds_accepted": 2}, {"atoms": "Ge2–Ge1", "group": "GeH₃", "length_ang": 2.449, "bond_order": 0.96, "charge": 0.27, "angle_from_the_leaving_atom": 103}, {"atoms": "Ge2–Ge3", "group": "GeH₃", "length_ang": 2.446, "bond_order": 0.96, "charge": 0.29, "angle_from_the_leaving_atom": 105}, {"atoms": "Ge2–Ge4", "group": "GeH₃", "length_ang": 2.446, "bond_order": 0.97, "charge": 0.28, "angle_from_the_leaving_atom": 102}, {"atoms": "Ge2–F7", "group": "F", "length_ang": 3.366, "bond_order": 0, "charge": -0.74, "hydrogen_bonds_accepted": 2, "angle_from_the_leaving_atom": 171}]}, {"point": "intermediate 1", "what": "an adduct", "molecules": "Ge₅H₁₂OF⁻ + HF + 3 H₂O", "free_energy_at_25_C_kJ_per_mol": {"ωB97M-V": 44.5, "PBE0-D3(BJ)": 53.4, "r²SCAN-D4": 46.6, "LC-ωPBE-D3(BJ)": 48.6, "ωB97M-V in C-PCM": 52.0}, "energy_without_thermal_terms_by_ωB97M-V_kJ_per_mol": -27.0, "centre": "Ge2", "centre's_charge": 0.43, "centre's_neighbours": [{"atoms": "Ge2–O5", "group": "O(Ge), which leaves", "length_ang": 1.97, "bond_order": 0.53, "charge": -0.86, "hydrogen_bonds_accepted": 2}, {"atoms": "Ge2–Ge1", "group": "GeH₃", "length_ang": 2.438, "bond_order": 0.96, "charge": 0.28, "angle_from_the_leaving_atom": 99}, {"atoms": "Ge2–Ge3", "group": "GeH₃", "length_ang": 2.435, "bond_order": 0.96, "charge": 0.29, "angle_from_the_leaving_atom": 100}, {"atoms": "Ge2–Ge4", "group": "GeH₃", "length_ang": 2.439, "bond_order": 0.97, "charge": 0.28, "angle_from_the_leaving_atom": 98}, {"atoms": "Ge2–F7", "group": "F", "length_ang": 2.373, "bond_order": 0.16, "charge": -0.67, "hydrogen_bonds_accepted": 2, "angle_from_the_leaving_atom": 178}]}, {"point": "saddle 1", "what": "Between the two ends of its descents, Ge2–F8 forms, Ge2–O5 breaks and H24 moves from F8 to O5.", "unstable_mode_per_cm": "56i", "that_mode_mostly_changes": ["Ge2–O5", "Ge2–F8"], "free_energy_at_25_C_kJ_per_mol": {"ωB97M-V": 66.8, "PBE0-D3(BJ)": 78.8, "r²SCAN-D4": 71.8, "LC-ωPBE-D3(BJ)": 73.9, "ωB97M-V in C-PCM": 76.3}, "energy_without_thermal_terms_by_ωB97M-V_kJ_per_mol": -4.2, "centre": "Ge2", "centre's_charge": 0.45, "centre's_neighbours": [{"atoms": "Ge2–O5", "group": "OH(Ge), which leaves", "length_ang": 3.285, "bond_order": 0, "charge": -0.87, "hydrogen_bonds_accepted": 1}, {"atoms": "Ge2–Ge1", "group": "GeH₃", "length_ang": 2.449, "bond_order": 0.96, "charge": 0.29, "angle_from_the_leaving_atom": 68}, {"atoms": "Ge2–Ge3", "group": "GeH₃", "length_ang": 2.437, "bond_order": 0.97, "charge": 0.31, "angle_from_the_leaving_atom": 91}, {"atoms": "Ge2–Ge4", "group": "GeH₃", "length_ang": 2.439, "bond_order": 0.97, "charge": 0.3, "angle_from_the_leaving_atom": 84}, {"atoms": "Ge2–F7", "group": "F", "length_ang": 1.901, "bond_order": 0.49, "charge": -0.58, "hydrogen_bonds_accepted": 2, "angle_from_the_leaving_atom": 166}, {"atoms": "Ge2–F8", "group": "F", "length_ang": 3.021, "bond_order": 0.04, "charge": -0.77, "hydrogen_bonds_accepted": 1, "angle_from_the_leaving_atom": 46}], "other_changing_bonds": [{"atoms": "O5–H24", "length_ang": 1.037, "bond_order": 0.64}, {"atoms": "F8–H24", "length_ang": 1.416, "bond_order": 0.21}]}, {"point": "the products' complex", "molecules": "Ge₄H₉F₂⁻ + GeH₄O + 3 H₂O", "free_energy_at_25_C_kJ_per_mol": {"ωB97M-V": 22.4, "PBE0-D3(BJ)": 33.4, "r²SCAN-D4": 23.3, "LC-ωPBE-D3(BJ)": 32.3, "ωB97M-V in C-PCM": 25.1}, "energy_without_thermal_terms_by_ωB97M-V_kJ_per_mol": -55.9, "centre": "Ge2", "centre's_charge": 0.51, "centre's_neighbours": [{"atoms": "Ge2–O5", "group": "OH(Ge), which leaves", "length_ang": 4.266, "bond_order": 0, "charge": -0.87, "hydrogen_bonds_accepted": 1}, {"atoms": "Ge2–Ge1", "group": "GeH₃", "length_ang": 2.441, "bond_order": 0.96, "charge": 0.28}, {"atoms": "Ge2–Ge3", "group": "GeH₃", "length_ang": 2.44, "bond_order": 0.96, "charge": 0.28}, {"atoms": "Ge2–Ge4", "group": "GeH₃", "length_ang": 2.437, "bond_order": 0.96, "charge": 0.28}, {"atoms": "Ge2–F7", "group": "F", "length_ang": 2.41, "bond_order": 0.15, "charge": -0.63, "hydrogen_bonds_accepted": 3}, {"atoms": "Ge2–F8", "group": "F", "length_ang": 1.893, "bond_order": 0.48, "charge": -0.66, "hydrogen_bonds_accepted": 0}]}], "barrier": {"at_25_C_kJ_per_mol": {"ωB97M-V": 66.8, "PBE0-D3(BJ)": 78.8, "r²SCAN-D4": 71.8, "LC-ωPBE-D3(BJ)": 73.9, "ωB97M-V in C-PCM": 81.8}, "range_over_the_methods_kJ_per_mol": 15.0, "that_range_as_percent_of_ωB97M-V's_barrier": 22, "by_ωB97M-V_it_runs": "from the separate reactants to saddle 1", "its_parts_by_ωB97M-V_kJ_per_mol": {"energy_in_a_vacuum": -29.8, "the_continuum": 25.6, "zero_point_energy": 9.5, "thermal_enthalpy": -1.1, "minus_T_times_entropy": 62.6}, "the_same_rise_by_the_structures'_B3LYP-D4_kJ_per_mol": 77.5}, "rates": [{"celsius": 25, "barrier_by_ωB97M-V_kJ_per_mol": 66.8, "log10_of_the_rate_per_second_with_1_mol_per_L_of_etchant": {"ωB97M-V": 1.1, "PBE0-D3(BJ)": -1.0, "r²SCAN-D4": 0.2, "LC-ωPBE-D3(BJ)": -0.2, "ωB97M-V in C-PCM": -1.5}, "log10_of_the_dilute_rate_constant_from_the_separate_reactants_by_ωB97M-V_L_per_mol_s": 1.1}, {"celsius": 80, "barrier_by_ωB97M-V_kJ_per_mol": 77.9, "log10_of_the_rate_per_second_with_1_mol_per_L_of_etchant": {"ωB97M-V": 1.3, "PBE0-D3(BJ)": -0.4, "r²SCAN-D4": 0.6, "LC-ωPBE-D3(BJ)": 0.3, "ωB97M-V in C-PCM": -1.0}}], "net_reaction": {"about": "That bond's reaction with the neutral reagent, between separate molecules in the continuum with no explicit water, each at 1 mol/L but for water, which is pure. Against eight measured equilibria, ωB97M-V's net reactions are 28 kJ/mol (109%) too favourable for the four in which HF replaces a borate's OH, and 6 (47%) off on average for the rest. Against the NBS tables (Wagman et al., J. Phys. Chem. Ref. Data 11, Suppl. 2, 1982), ωB97M-V in SMD hydrates a lone HF 14 kJ/mol (43%) too weakly, and a water 4 kJ/mol (16%) too strongly, which by itself makes the side with HF too high.", "smiles": "F + [GeH3][O][Ge]([GeH3])([GeH3])[GeH3] >> [F][Ge]([GeH3])([GeH3])[GeH3] + [OH][GeH3]", "free_energy_at_25_C_kJ_per_mol": {"ωB97M-V": -38.4, "PBE0-D3(BJ)": -34.3, "r²SCAN-D4": -38.9, "LC-ωPBE-D3(BJ)": -33.9, "ωB97M-V in C-PCM": -31.6}, "energy_without_thermal_terms_by_ωB97M-V_kJ_per_mol": -29.2}, "other_saddles_or_held_points": {"about": "These are the structures' own B3LYP-D4 energies, with no thermal terms, above the reactants' complex. None is on the paths above.", "list": [{"between": ["an adduct", "a side reaction's product"], "is_a_saddle": true, "energy_kJ_per_mol": 42.4, "changing_bonds_ang": ["Ge–O 2.40", "Ge–O 2.05", "F–H 1.20", "O–H 1.16"]}, {"between": ["the reactants' complex", "an adduct"], "is_a_saddle": true, "energy_kJ_per_mol": 45.1, "changing_bonds_ang": ["Ge–O 3.36", "O–H 1.16", "F–H 1.19"]}, {"between": ["the reactants' complex", "the products' complex"], "is_a_saddle": false, "energy_kJ_per_mol": 85.1, "changing_bonds_ang": ["Ge–F 3.77"]}]}, "starts_in_the_search": 10153, "series": ["Ge–OGeH₃, with GeH₃ or OH on the centre, in which what changes is the number of OH groups on the centre", "Ge(GeH₃)₃–OGeH₃ with each etchant"], "structures_ang": {"the separate cluster": ["Ge 2.387 -1.507 -0.501", "O 1.353 -0.585 0.665", "Ge -0.249 0.225 0.286", "Ge -0.897 1.212 2.424", "Ge -1.813 -1.510 -0.451", "Ge 0.155 1.908 -1.448", "H 3.630 -1.904 0.311", "H 1.597 -2.738 -0.983", "H 2.737 -0.577 -1.678", "H -2.254 1.930 2.282", "H 0.157 2.238 2.891", "H -1.028 0.118 3.505", "H -3.243 -0.932 -0.512", "H -1.806 -2.697 0.536", "H -1.444 -2.039 -1.852", "H -1.063 2.850 -1.552", "H 0.382 1.256 -2.827", "H 1.399 2.751 -1.096"], "the reactants' complex": ["Ge -0.717 -0.188 -2.784", "Ge -0.601 -1.448 -0.697", "Ge 1.006 -3.290 -0.808", "Ge -2.817 -2.127 0.091", "O 0.054 -0.248 0.551", "Ge 0.386 -0.658 2.300", "F 2.448 2.743 1.909", "F 0.337 3.543 2.258", "O -1.194 2.240 0.447", "O 2.261 1.213 -0.314", "O 0.605 3.139 -1.546", "H -1.252 -1.136 -3.878", "H 0.678 0.311 -3.206", "H -1.673 1.013 -2.662", "H 2.393 -2.770 -1.239", "H 0.530 -4.339 -1.834", "H 1.143 -3.973 0.568", "H -3.639 -2.680 -1.092", "H -2.735 -3.218 1.177", "H -3.553 -0.903 0.676", "H 1.895 -0.927 2.411", "H -0.447 -1.904 2.641", "H -0.049 0.578 3.096", "H 1.395 3.147 2.090", "H -0.701 2.725 1.147", "H -0.805 1.335 0.467", "H 1.495 0.643 -0.076", "H 2.405 1.752 0.497", "H 1.293 2.504 -1.245", "H -0.141 2.922 -0.944"], "held point 1": ["Ge -1.624 0.281 -1.838", "Ge 0.201 0.081 -0.217", "Ge 2.017 -1.431 -0.850", "Ge -0.563 -0.110 2.098", "O 0.988 1.798 -0.227", "Ge 1.774 2.553 -1.711", "F -0.683 -3.167 -0.169", "F 2.138 2.375 1.853", "O -1.216 3.421 0.449", "O 0.285 -3.834 2.095", "O -3.145 -2.534 -0.016", "H -1.321 1.472 -2.771", "H -2.964 0.546 -1.124", "H -1.751 -0.997 -2.688", "H 3.267 -0.573 -1.155", "H 2.366 -2.397 0.296", "H 1.666 -2.238 -2.114", "H -1.817 -0.999 2.172", "H -0.917 1.288 2.647", "H 0.536 -0.726 2.989", "H 3.197 2.921 -1.270", "H 0.921 3.782 -2.052", "H 1.743 1.483 -2.810", "H 1.668 2.133 1.001", "H -1.573 2.963 1.225", "H -0.427 2.889 0.208", "H -0.086 -3.545 1.204", "H 0.645 -3.025 2.485", "H -3.158 -1.644 0.364", "H -2.167 -2.767 -0.074"], "intermediate 1": ["Ge -1.578 0.168 -1.817", "Ge 0.203 -0.075 -0.169", "Ge 2.192 -1.346 -0.763", "Ge -0.502 -0.073 2.166", "O 0.948 1.748 -0.231", "Ge 1.642 2.487 -1.754", "F -0.644 -2.289 -0.063", "F 2.334 2.203 1.693", "O -1.230 3.297 0.512", "O 0.174 -3.812 1.889", "O -3.213 -2.706 0.064", "H -1.455 1.514 -2.565", "H -2.955 0.133 -1.121", "H -1.530 -0.972 -2.854", "H 3.383 -0.401 -1.046", "H 2.590 -2.289 0.390", "H 1.942 -2.199 -2.024", "H -1.922 -0.662 2.285", "H -0.518 1.351 2.763", "H 0.452 -0.934 3.021", "H 3.078 2.908 -1.409", "H 0.752 3.690 -2.102", "H 1.595 1.398 -2.837", "H 1.744 2.010 0.878", "H -1.482 2.935 1.375", "H -0.443 2.761 0.253", "H -0.126 -3.223 1.145", "H 0.419 -3.195 2.594", "H -3.618 -1.898 -0.285", "H -2.234 -2.530 0.011"], "saddle 1": ["Ge -1.285 0.182 -1.859", "Ge 0.022 -0.886 -0.084", "Ge 2.324 -1.493 -0.601", "Ge -0.530 -0.309 2.221", "O 0.738 2.308 -0.361", "Ge 1.656 2.998 -1.754", "F -0.766 -2.614 -0.160", "F 2.053 0.948 1.198", "O -1.471 3.551 0.507", "O 0.355 -4.032 1.955", "O -3.477 -2.379 0.362", "H -0.375 0.825 -2.920", "H -2.239 1.245 -1.285", "H -2.130 -0.917 -2.542", "H 3.093 -1.879 0.675", "H 2.287 -2.729 -1.533", "H 3.051 -0.358 -1.339", "H -1.889 -0.965 2.572", "H -0.669 1.208 2.414", "H 0.530 -0.878 3.184", "H 2.770 3.915 -1.208", "H 0.617 3.794 -2.559", "H 2.256 1.851 -2.586", "H 1.320 1.761 0.299", "H -2.196 2.989 0.198", "H -0.651 3.082 0.196", "H -0.075 -3.588 1.198", "H 0.674 -3.300 2.505", "H -3.464 -1.818 1.151", "H -2.530 -2.512 0.157"], "the products' complex": ["Ge 2.255 -0.315 1.709", "Ge 1.276 1.668 0.676", "Ge -0.949 2.361 1.399", "Ge 1.967 2.225 -1.594", "O -1.361 -1.676 0.931", "Ge -0.880 -3.399 0.610", "F 0.020 0.008 -0.539", "F 2.271 2.983 1.605", "O -2.014 0.891 -1.944", "O -3.665 -0.763 -0.341", "O 1.311 -1.776 -1.993", "H 1.224 -1.043 2.594", "H 2.756 -1.302 0.636", "H 3.455 0.089 2.595", "H -1.714 3.031 0.238", "H -0.832 3.386 2.548", "H -1.774 1.159 1.896", "H 0.737 2.501 -2.482", "H 2.861 3.485 -1.594", "H 2.768 1.065 -2.219", "H -1.231 -3.745 -0.848", "H -1.724 -4.207 1.606", "H 0.628 -3.544 0.875", "H -3.202 -0.148 -0.951", "H -2.923 -1.157 0.172", "H -1.214 0.591 -1.438", "H -2.140 1.811 -1.668", "H -0.806 -1.039 0.409", "H 2.060 -2.041 -1.439", "H 0.840 -1.098 -1.449"]}, "run_times": ["search by a learned potential (OrbMol-v2) plus a model of solvation (30 atoms): 802 s on 32 vCPUs (AMD EPYC).", "convergence of saddles, with the descents to their ends, by B3LYP-D4 in C-PCM water, in PySCF, 10 runs (30 atoms): 198 to 3,331 s each on 16 vCPUs (AMD EPYC, Intel Xeon).", "relaxation of the lowest candidates by B3LYP-D4 in C-PCM water, in PySCF, 4 runs (30 atoms): 212 to 1,222 s each on 16 vCPUs (AMD EPYC, Intel Xeon).", "vibrations by B3LYP-D4 in C-PCM water, in PySCF, 6 runs (30 atoms): 1,261 to 2,643 s each on 32 vCPUs (AMD EPYC, Intel Xeon).", "def2-TZVPD single points in PySCF, in four functionals in SMD water, and in ωB97M-V also in C-PCM and a vacuum, 7 runs (30 atoms): 965 to 1,316 s each on 8 vCPUs (AMD EPYC, Intel Xeon).", "search by a learned potential (OrbMol-v2) plus a model of solvation, 3 runs (12 to 18 atoms): 25 to 333 s each on 16 vCPUs (AMD EPYC).", "relaxation of the lowest candidates by B3LYP-D4 in C-PCM water, in PySCF, 2 runs (14 to 18 atoms): 65 to 352 s each on 8 vCPUs (AMD EPYC).", "vibrations by B3LYP-D4 in C-PCM water, in PySCF, 2 runs (14 to 18 atoms): 234 to 537 s each on 16 vCPUs (AMD EPYC, Intel Xeon).", "relaxation of the lowest candidates by B3LYP-D4 in C-PCM water, in PySCF, 3 runs (2 to 12 atoms): 12 to 105 s each on 4 vCPUs (AMD EPYC).", "vibrations by B3LYP-D4 in C-PCM water, in PySCF, 3 runs (2 to 12 atoms): 7 to 189 s each on 4 vCPUs (AMD EPYC).", "search by a learned potential (OrbMol-v2) plus a model of solvation, 2 runs (2 to 6 atoms): 11 to 14 s each on 4 vCPUs (AMD EPYC).", "def2-TZVPD single points in PySCF, in four functionals in SMD water, and in ωB97M-V also in C-PCM and a vacuum, 5 runs (2 to 18 atoms): 11 to 610 s each on 4 vCPUs (AMD EPYC, Intel Xeon)."]}